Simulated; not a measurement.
{"formula": "Sr3Fe2Ge3O12", "space_group": "Ia-3d", "property": "electric field gradients and quadrupole couplings", "method": {"name": "r²SCAN+U (U = 2.5 eV on Fe)", "program": "dft", "known_error": "In our tests on 74 crystals, none a known magnet or with a U, 83 quadrupole couplings lay typically 10% from the measured ones, but small ones can be far off, and in four salts with nearly degenerate d orbitals Fe's Mössbauer splittings were mostly 1.6 to 3 times too large."}, "notes": ["The gradients are for atoms at rest. Vzz is the tensor's principal value of largest size. A coupling is the size of eQVzz/h, for the isotope's tabulated quadrupole moment Q (Stone, IAEA, INDC(NDS)-0833, 2021).", "The gradients are those of the magnetic state, whose order, uneven filling of the orbitals or slight distortion can give a site a gradient or an asymmetry that the structure's symmetry forbids. Where it makes a site's atoms differ, the largest is given. An NQR line leaves out the hyperfine field of that order, which would split it.", "The remaining notes are on the crystal's structure and ground state.", "In our tests on oxides, the gap in r²SCAN with a U missed measured ones by 0.5 eV on average, and was about as often too wide as too narrow.", "r²SCAN+U can choose the wrong magnetic order, or give one to a crystal that really has none."], "values": {"sites": {"Sr": {"Vzz_1e21_V_per_m2": -6.83, "asymmetry": 0.49, "isotope": "87Sr", "quadrupole_coupling_size_MHz": 50.3, "highest_NQR_line_MHz": 8.23}, "Fe": {"Vzz_1e21_V_per_m2": 3.22, "asymmetry": 0.0}, "Ge": {"Vzz_1e21_V_per_m2": -3.04, "asymmetry": 0.01, "isotope": "73Ge", "quadrupole_coupling_size_MHz": 14.4, "highest_NQR_line_MHz": 2.4}, "O": {"Vzz_1e21_V_per_m2": 10.6, "asymmetry": 0.32, "Vzz_axis": "towards a neighbouring Ge", "isotope": "17O", "quadrupole_coupling_size_MHz": 6.55, "highest_NQR_line_MHz": 1.93}}}, "structure": {"cell": {"a": 12.639}, "sites": [["Sr", "24c", 0.125, 0, 0.25], ["Fe", "16a", 0, 0, 0], ["Ge", "24d", 0.375, 0, 0.25], ["O", "96h", 0.0379, 0.0472, 0.6505]], "relaxed_in": "r²SCAN+U (U = 2.5 eV on Fe)", "starting_structure": "a guess, made by putting other elements into another crystal's structure, and relaxing or resizing it with learned potentials"}, "ground_state": {"method": "r²SCAN+U", "program": "dft", "energy_above_hull_meV_per_atom": 0, "magnetic_order": "antiferromagnetic"}, "notes_on_the_results": {"notes": ["By Löwdin's projections, O's p orbital along the axis of Vzz holds 1.54 electrons, and the two across it 1.77 each on average. These counts move charge from anions to cations, so they compare only between sites with like neighbours, and to about 0.03 electron. In our tests such counts followed large changes of a gradient, but not always those of about 10%."]}, "run_times": {"this_property": ["r²SCAN+U single point with electric field gradients (160 atoms, 32 k-points, spin-polarised): 30 min on 16 vCPUs (Intel Xeon).", "r²SCAN+U single point (160 atoms, 32 k-points, spin-polarised): 6.7 min on 32 vCPUs (Intel Xeon).", "Together these used 12 vCPU-hours."]}}